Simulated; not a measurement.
{"material": "amorphous SiO₂/largely crystalline HfO₂ with an oxide layer of 75% C and 25% La", "family": "dipole layers between amorphous silica and largely crystalline hafnia", "design": {"dopant": "La", "codopant": "C", "share": 75}, "added_cations_1e14_per_cm2": {"C": 5.44, "La": 1.81}, "method": "Learned potentials made this structure. NEP89 quenched the two films, and PET-MAD relaxed them, and then, with every mass set to 25 u, melted the middle of the stack at 5000 K, held it at 3200 K for 4.5 ps, cooled it to 1400 K in 9 ps and then to 100 K, and relaxed it. r²SCAN at 500 eV (PAW, Γ point, dipole correction) then relaxed it for up to 12 steps, towards 0.12 eV/Å. Atoms tagged 0 stayed where the potentials put them, and those tagged 2 moved as one body. The undoped stacks' and crystalline oxides' values were calculated beforehand in the DFT code, with the same PAW files. A threshold shift is the vacuum step of a blank, which is the same stack with a layer of HfO₂, less this stack's. In trials with C alone, no chain of bonds joined the silica to the hafnia in 12 of 16 cells. The shift of such a cell is that of two separate faces with the oxide between them, and not of a bonded gate stack. About half of the carbon was free CO₂.", "check_against_measurements": "This method missed its check: for six elements, differences between mean shifts were 0.32 V off, where 0.25 was allowed and predicting no change gives 0.44. That supports a large change's direction, and not its size. The other quantities are unchecked.", "limits": "There is no silicon channel, gate metal or fixed charge, and the layer was put at the interface by hand. The potentials have no explicit long-range electrostatics. PET-MAD's energies favour large dipoles more than r²SCAN's do, so it probably exaggerates differences between layers. The slab's free faces can set its gap. The melt's height is fixed by an assumed volume for each oxide, which the added thickness mostly repeats.", "note": "This is one small glass. Its step scatters from glass to glass by 0.6 to 1.2 V, depending on the layer, so only the mean of many is a prediction. A state's shares are as the DFT code divides it among the atoms, and another division would give other shares.", "zero_of_the_shifts": "The blank only adds HfO₂ to HfO₂, which should shift nothing, yet its vacuum step lies 0.26 ± 0.05 V from that of the stack with no layer, for an unknown cause. So the zero of these shifts is unsure by about that much, and those from the blank were mostly more negative than the measured ones.", "r2SCAN": {"vacuum_step_hafnia_less_silica_eV": -2.175, "slab_gap_eV": 3.981, "highest_filled_state_shares": {"O": 0.95, "Si": 0.03, "Hf": 0.0, "La": 0.01, "C": 0.0}, "lowest_empty_state_shares": {"O": 0.4, "Si": 0.0, "Hf": 0.6, "La": 0.0, "C": 0.0}, "threshold_shift_V": 0.318, "largest_force_left_eV_per_angstrom": 0.231, "dopants": {"C": {"effective_coordination_number": 2.42, "oxygen_bond_angstrom": 1.219, "share_of_its_oxygens_on_Si": 0.0, "share_of_its_oxygens_on_Hf": 0.47}, "La": {"effective_coordination_number": 4.84, "oxygen_bond_angstrom": 2.394, "share_of_its_oxygens_on_Si": 0.64, "share_of_its_oxygens_on_Hf": 0.36}}, "Si_O_Si_bridges": 44, "oxygens_on_one_Si": 8, "O_O_bonds": 0}, "structure_from_the_learned_potentials": {"cell_angstrom": [10.5, 10.5, 30.0], "elements": "O O Si O Si O O O O O Si Si O O O O O O O Si O O Si O O O O O Si O O O O Si O Si O Si O O Si O O O Si O O O Si O Si Si Si Si Si O O O O O O O O O Si Si Si Si O Si O Si Hf O O O Hf Hf O O O O O O Hf Hf O O O O O O O O O O O O O O O Hf Hf O O Hf Hf O O Hf Hf O O O Hf O O Hf Hf Hf O Hf O O O O O Hf O O Hf Hf O Hf O O O O Hf Hf O O Hf Hf La O O C La O O C O O C C O O O O O C O O O C O", "tags": "00010011011110000011101100110101000001010110010010111111110011111000000011221221212122212111122122222211211112222122112211212112221121111212111211111111111111111111111", "positions_angstrom": [[3.497, 2.172, 6.274], [4.709, 10.22, 8.601], [0.591, 2.062, 8.636], [7.39, 2.547, 9.188], [2.102, 1.363, 6.284], [1.678, 7.81, 5.176], [0.945, 2.278, 10.149], [3.005, 3.355, 11.57], [9.574, 1.588, 8.292], [8.963, 1.169, 10.803], [6.813, 3.947, 9.712], [9.374, 4.989, 11.278], [5.504, 3.816, 10.673], [1.025, 2.388, 5.618], [9.637, 4.157, 6.367], [4.038, 8.484, 5.828], [7.383, 0.137, 8.243], [5.687, 0.768, 6.434], [4.573, 7.621, 11.047], [4.115, 4.477, 11.177], [10.262, 5.775, 10.139], [10.448, 8.305, 8.909], [4.715, 0.984, 9.669], [7.945, 4.621, 10.619], [1.365, 6.654, 7.556], [8.922, 6.267, 7.987], [8.313, 7.524, 10.287], [2.312, 7.787, 9.827], [2.509, 8.99, 5.934], [8.197, 8.818, 12.568], [2.26, 10.498, 5.409], [3.258, 1.043, 10.446], [4.19, 7.248, 8.205], [8.236, 1.189, 9.111], [9.948, 6.637, 5.641], [6.011, 10.142, 7.575], [7.526, 5.428, 5.947], [3.745, 7.041, 9.764], [5.747, 3.474, 6.349], [4.714, 7.669, 13.849], [4.978, 2.168, 6.888], [9.105, 6.146, 12.396], [9.957, 3.588, 11.856], [4.911, 2.234, 8.531], [9.001, 5.64, 6.496], [6.64, 6.729, 12.281], [5.216, 6.1, 6.309], [1.629, 1.094, 7.832], [10.017, 1.945, 11.948], [0.963, 3.523, 7.996], [5.063, 6.912, 12.461], [9.496, 6.992, 9.313], [5.076, 8.811, 15.003], [2.192, 2.01, 11.174], [8.092, 7.374, 11.928], [3.579, 5.439, 9.987], [4.37, 5.42, 12.488], [0.659, 1.276, 15.422], [6.573, 4.87, 8.402], [2.074, 9.091, 7.487], [3.794, 9.083, 16.007], [5.884, 0.806, 10.745], [9.291, 1.559, 13.402], [1.102, 1.48, 12.294], [9.571, 1.352, 15.076], [6.244, 4.941, 6.794], [4.938, 7.596, 6.836], [1.471, 7.997, 8.482], [6.199, 8.6, 7.109], [1.042, 6.544, 5.958], [1.518, 5.007, 5.674], [0.704, 3.779, 6.393], [9.963, 8.437, 20.804], [8.055, 0.368, 21.122], [6.293, 6.497, 23.009], [9.793, 3.974, 22.819], [6.589, 6.603, 20.822], [8.042, 5.381, 23.301], [8.038, 9.26, 24.755], [2.528, 9.74, 18.323], [6.292, 3.972, 22.817], [7.979, 5.258, 21.197], [2.792, 6.496, 23.01], [9.649, 9.53, 19.253], [4.542, 5.382, 23.301], [1.041, 0.134, 23.287], [8.045, 6.822, 24.821], [2.079, 7.59, 17.796], [9.791, 1.253, 23.001], [3.144, 4.296, 19.522], [0.174, 1.527, 18.259], [1.201, 5.147, 21.15], [1.47, 7.886, 20.732], [4.54, 9.261, 24.759], [4.542, 6.821, 24.824], [5.42, 2.187, 19.702], [6.289, 9.225, 22.805], [4.54, 4.008, 24.77], [9.792, 6.499, 22.999], [4.54, 1.566, 24.816], [9.792, 9.228, 22.803], [6.293, 7.971, 24.391], [4.557, 8.464, 17.766], [4.62, 10.37, 21.177], [2.792, 9.222, 22.805], [1.596, 0.943, 17.119], [9.744, 4.377, 20.595], [7.927, 0.94, 18.462], [6.64, 3.099, 13.785], [1.041, 5.382, 23.3], [9.792, 7.969, 24.386], [1.043, 4.008, 24.772], [1.041, 1.565, 24.818], [5.884, 4.985, 19.026], [2.792, 7.971, 24.392], [2.791, 1.248, 22.999], [0.463, 2.674, 20.75], [2.382, 3.006, 20.873], [9.792, 2.715, 24.399], [6.292, 2.714, 24.397], [9.106, 4.856, 18.471], [9.72, 1.035, 19.975], [8.04, 4.007, 24.773], [5.668, 10.08, 14.252], [2.79, 3.972, 22.816], [7.957, 7.939, 20.936], [4.563, 5.976, 21.232], [4.54, 0.132, 23.285], [1.037, 6.82, 24.821], [6.291, 1.249, 23.003], [8.121, 2.81, 17.756], [2.811, 6.376, 20.326], [8.041, 1.566, 24.819], [2.756, 9.75, 20.562], [0.762, 10.363, 21.128], [3.829, 8.08, 19.779], [8.965, 6.964, 17.668], [1.04, 9.26, 24.758], [4.574, 3.172, 18.267], [8.041, 0.135, 23.286], [0.878, 9.319, 16.945], [8.932, 2.578, 15.963], [6.268, 0.484, 20.11], [2.792, 2.714, 24.395], [7.101, 0.27, 12.694], [0.121, 6.372, 15.261], [3.198, 2.095, 17.34], [1.758, 8.78, 17.663], [8.117, 9.323, 17.239], [8.686, 2.864, 19.825], [2.113, 3.973, 14.365], [6.886, 4.04, 14.426], [4.544, 6.23, 17.73], [6.073, 8.284, 16.247], [3.044, 4.167, 15.021], [5.56, 6.06, 18.46], [9.914, 6.469, 19.656], [2.745, 1.285, 20.112], [8.73, 0.023, 15.443], [3.975, 4.364, 15.692], [7.119, 4.985, 15.045], [0.558, 5.69, 16.088], [0.998, 4.993, 16.916], [6.252, 7.128, 18.781], [6.283, 3.101, 17.249], [9.303, 6.156, 18.529], [5.813, 9.792, 18.579]]}, "structure_after_r2SCAN": {"cell_angstrom": [10.5, 10.5, 30.0], "elements": "O O Si O Si O O O O O Si Si O O O O O O O Si O O Si O O O O O Si O O O O Si O Si O Si O O Si O O O Si O O O Si O Si Si Si Si Si O O O O O O O O O Si Si Si Si O Si O Si Hf O O O Hf Hf O O O O O O Hf Hf O O O O O O O O O O O O O O O Hf Hf O O Hf Hf O O Hf Hf O O O Hf O O Hf Hf Hf O Hf O O O O O Hf O O Hf Hf O Hf O O O O Hf Hf O O Hf Hf La O O C La O O C O O C C O O O O O C O O O C O", "tags": "00010011011110000011101100110101000001010110010010111111110011111000000011221221212122212111122122222211211112222122112211212112221121111212111211111111111111111111111", "positions_angstrom": [[3.497, 2.172, 6.274], [4.709, 10.22, 8.601], [0.591, 2.062, 8.636], [7.397, 2.549, 9.175], [2.102, 1.363, 6.284], [1.678, 7.81, 5.176], [0.896, 2.224, 10.17], [2.994, 3.313, 11.508], [9.574, 1.588, 8.292], [8.96, 1.103, 10.707], [6.81, 3.939, 9.697], [9.371, 4.973, 11.249], [5.49, 3.801, 10.638], [1.025, 2.388, 5.618], [9.637, 4.157, 6.367], [4.038, 8.484, 5.828], [7.383, 0.137, 8.243], [5.687, 0.768, 6.434], [4.624, 7.546, 10.926], [4.087, 4.441, 11.108], [10.259, 5.78, 10.132], [10.448, 8.305, 8.909], [4.714, 0.984, 9.645], [7.929, 4.612, 10.62], [1.365, 6.654, 7.556], [8.922, 6.267, 7.987], [8.299, 7.501, 10.299], [2.3, 7.756, 9.828], [2.509, 8.99, 5.934], [8.183, 8.744, 12.616], [2.26, 10.498, 5.409], [3.247, 1.004, 10.405], [4.19, 7.248, 8.205], [8.236, 1.189, 9.111], [9.948, 6.637, 5.641], [6.011, 10.142, 7.575], [7.526, 5.428, 5.947], [3.715, 6.988, 9.715], [5.747, 3.474, 6.349], [4.459, 7.708, 13.61], [4.978, 2.168, 6.888], [9.076, 6.096, 12.394], [9.972, 3.563, 11.777], [4.911, 2.234, 8.531], [9.001, 5.64, 6.496], [6.6, 6.705, 12.311], [5.216, 6.1, 6.309], [1.629, 1.094, 7.832], [10.058, 1.917, 11.777], [0.963, 3.523, 7.996], [5.015, 6.868, 12.358], [9.49, 6.996, 9.312], [4.796, 8.9, 14.68], [2.2, 1.953, 11.158], [8.065, 7.323, 11.936], [3.523, 5.389, 9.925], [4.335, 5.375, 12.424], [0.586, 0.889, 15.019], [6.573, 4.87, 8.402], [2.074, 9.091, 7.487], [3.525, 9.191, 15.718], [5.881, 0.825, 10.715], [9.249, 1.509, 13.166], [1.114, 1.422, 12.26], [9.521, 1.186, 14.77], [6.244, 4.941, 6.794], [4.938, 7.596, 6.836], [1.471, 7.997, 8.482], [6.199, 8.6, 7.109], [1.042, 6.544, 5.958], [1.518, 5.007, 5.674], [0.704, 3.779, 6.393], [9.7, 8.081, 20.276], [7.868, 0.075, 20.594], [6.062, 6.207, 22.437], [9.562, 3.684, 22.247], [6.322, 6.243, 20.246], [7.812, 5.092, 22.729], [7.807, 8.971, 24.183], [2.214, 9.248, 17.926], [6.062, 3.682, 22.245], [7.743, 4.92, 20.627], [2.561, 6.206, 22.439], [9.401, 9.177, 18.744], [4.311, 5.092, 22.729], [0.81, -0.156, 22.715], [7.815, 6.532, 24.249], [1.677, 7.055, 17.629], [9.561, 0.963, 22.429], [2.914, 3.982, 18.88], [0.18, 0.979, 17.775], [1.003, 4.864, 20.562], [1.238, 7.587, 20.244], [4.309, 8.972, 24.187], [4.311, 6.531, 24.252], [5.22, 2.035, 19.224], [6.058, 8.935, 22.234], [4.31, 3.718, 24.198], [9.562, 6.209, 22.427], [4.309, 1.276, 24.244], [9.562, 8.938, 22.232], [6.062, 7.681, 23.82], [4.377, 8.366, 17.402], [4.402, 10.155, 20.648], [2.561, 8.932, 22.233], [1.617, 0.443, 16.609], [9.548, 4.084, 20.053], [7.79, 0.679, 17.956], [6.551, 2.95, 13.5], [0.81, 5.092, 22.728], [9.562, 7.68, 23.814], [0.812, 3.718, 24.2], [0.811, 1.275, 24.246], [5.663, 4.812, 18.373], [2.561, 7.681, 23.82], [2.56, 0.959, 22.428], [0.294, 2.391, 20.184], [2.206, 2.716, 20.274], [9.561, 2.425, 23.827], [6.061, 2.424, 23.825], [8.886, 4.544, 17.934], [9.575, 0.718, 19.417], [7.81, 3.718, 24.202], [5.406, 10.17, 13.972], [2.559, 3.682, 22.244], [7.712, 7.566, 20.422], [4.302, 5.632, 20.623], [4.309, -0.157, 22.713], [0.806, 6.531, 24.249], [6.061, 0.959, 22.431], [7.921, 2.571, 17.296], [2.528, 6.123, 19.636], [7.811, 1.276, 24.248], [2.525, 9.461, 20.086], [0.542, 10.082, 20.59], [3.674, 7.834, 19.347], [8.729, 6.639, 17.115], [0.81, 8.97, 24.186], [4.394, 2.911, 17.698], [7.811, -0.154, 22.714], [0.658, 8.725, 16.473], [8.986, 2.45, 15.65], [6.067, 0.334, 19.688], [2.561, 2.425, 23.823], [7.105, 0.223, 12.6], [0.391, 6.051, 14.852], [3.121, 1.706, 16.802], [1.437, 8.251, 17.317], [7.949, 9.075, 16.753], [8.526, 2.55, 19.319], [2.136, 3.518, 14.116], [6.784, 3.906, 14.125], [4.262, 6.134, 17.206], [5.794, 8.251, 15.852], [3.034, 3.77, 14.791], [5.316, 5.918, 17.865], [9.684, 6.167, 19.11], [2.543, 0.972, 19.534], [8.523, -0.05, 15.066], [3.941, 4.047, 15.479], [7.009, 4.859, 14.736], [0.609, 5.291, 15.695], [0.849, 4.513, 16.534], [6.027, 6.966, 18.232], [6.111, 2.797, 16.703], [9.075, 5.846, 17.981], [5.614, 9.655, 18.179]]}, "run_times": ["melt and quench of 2 cells with the learned potential PET-MAD, 64 runs (167 atoms): 2,798 to 6,594 s each on 4 vCPUs (AMD EPYC, Intel Xeon).", "r²SCAN relaxation, 121 runs (167 atoms): 194 to 1,022 s each on 16 vCPUs (AMD EPYC, Intel Xeon).", "HSE06 single point, 4 runs (167 atoms): 457 to 934 s each on 16 vCPUs (AMD EPYC, Intel Xeon)."]}